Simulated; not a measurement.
{"material": "amorphous SiO₂/largely crystalline HfO₂ with an oxide layer of 75% Ca and 25% P", "family": "dipole layers between amorphous silica and largely crystalline hafnia", "design": {"dopant": "P", "codopant": "Ca", "share": 75}, "added_cations_1e14_per_cm2": {"Ca": 5.44, "P": 1.81}, "method": "Learned potentials made this structure. NEP89 quenched the two films, and PET-MAD relaxed them, and then, with every mass set to 25 u, melted the middle of the stack at 5000 K, held it at 3200 K for 4.5 ps, cooled it to 1400 K in 9 ps and then to 100 K, and relaxed it. r²SCAN at 500 eV (PAW, Γ point, dipole correction) then relaxed it for up to 12 steps, towards 0.12 eV/Å. Atoms tagged 0 stayed where the potentials put them, and those tagged 2 moved as one body. The undoped stacks' and crystalline oxides' values were calculated beforehand in the DFT code, with the same PAW files. A threshold shift is the vacuum step of a blank, which is the same stack with a layer of HfO₂, less this stack's. In trials with P alone, no chain of bonds joined the silica to the hafnia in 3 of 16 cells. The shift of such a cell is that of two separate faces with the oxide between them, and not of a bonded gate stack.", "check_against_measurements": "This method missed its check: for six elements, differences between mean shifts were 0.32 V off, where 0.25 was allowed and predicting no change gives 0.44. That supports a large change's direction, and not its size. The other quantities are unchecked. No measured shift was compared for Ca. No measured shift was compared for P.", "limits": "There is no silicon channel, gate metal or fixed charge, and the layer was put at the interface by hand. The potentials have no explicit long-range electrostatics. PET-MAD's energies favour large dipoles more than r²SCAN's do, so it probably exaggerates differences between layers. The slab's free faces can set its gap. The melt's height is fixed by an assumed volume for each oxide, which the added thickness mostly repeats.", "note": "This is one small glass. Its step scatters from glass to glass by 0.6 to 1.2 V, depending on the layer, so only the mean of many is a prediction. A state's shares are as the DFT code divides it among the atoms, and another division would give other shares.", "zero_of_the_shifts": "The blank only adds HfO₂ to HfO₂, which should shift nothing, yet its vacuum step lies 0.26 ± 0.05 V from that of the stack with no layer, for an unknown cause. So the zero of these shifts is unsure by about that much, and those from the blank were mostly more negative than the measured ones.", "threshold_shift_of_all_cells_V": {"mean": -0.69, "standard_error": 0.088, "cells": 128, "mean_from_the_stack_with_no_layer": -0.425}, "r2SCAN": {"vacuum_step_hafnia_less_silica_eV": -2.045, "slab_gap_eV": 3.347, "highest_filled_state_shares": {"O": 0.96, "Si": 0.02, "Hf": 0.0, "Ca": 0.02, "P": 0.0}, "lowest_empty_state_shares": {"O": 0.43, "Si": 0.0, "Hf": 0.41, "Ca": 0.16, "P": 0.0}, "threshold_shift_V": 0.75, "largest_force_left_eV_per_angstrom": 0.088, "dopants": {"Ca": {"effective_coordination_number": 3.73, "oxygen_bond_angstrom": 2.287, "share_of_its_oxygens_on_Si": 0.58, "share_of_its_oxygens_on_Hf": 0.32}, "P": {"effective_coordination_number": 3.88, "oxygen_bond_angstrom": 1.539, "share_of_its_oxygens_on_Si": 0.0, "share_of_its_oxygens_on_Hf": 0.75}}, "Si_O_Si_bridges": 44, "oxygens_on_one_Si": 8, "O_O_bonds": 0}, "structure_from_the_learned_potentials": {"cell_angstrom": [10.5, 10.5, 29.0], "elements": "O O Si O O O O Si O O O Si O O O Si O Si Si O O O O O O O Si O Si Si O O O Si O O Si O Si O Si O O O O Si O O Si O Si O O O O Si O O Si O O Si Si O O Si Si O Si Si O O O O Hf O O O O O O O O O Hf Hf O Hf Hf O O Hf O Hf O O O Hf O Hf Hf O O O O O O Hf Hf O O O Hf Hf O O Hf O Hf O O Hf O O O Hf O O O O Hf Hf O Hf O O O Hf O O O O Hf Hf O Ca O O Ca Ca O O O O Ca O Ca O Ca P O P O", "tags": "1000100110000110010010110010011010101111100110011111001110000100111100112212111222122212111221121121212122212211121212112222122111122211211121211111111111111111111", "positions_angstrom": [[6.455, 9.395, 9.766], [10.329, 9.98, 5.403], [3.38, 1.358, 6.106], [6.757, 5.049, 8.3], [0.825, 9.402, 9.856], [6.169, 8.656, 5.602], [4.841, 9.188, 7.785], [3.835, 8.455, 11.711], [1.436, 6.036, 13.785], [3.032, 5.545, 5.177], [8.821, 7.913, 5.479], [7.364, 7.682, 6.146], [7.902, 3.769, 6.331], [7.993, 7.332, 10.177], [2.667, 2.404, 10.103], [0.332, 0.782, 6.221], [10.494, 8.426, 7.511], [3.97, 2.17, 9.143], [10.331, 9.633, 8.6], [9.469, 2.91, 8.327], [9.129, 4.937, 10.252], [4.723, 3.605, 8.927], [5.713, 5.041, 10.855], [4.817, 0.866, 9.67], [10.488, 4.592, 6.623], [1.016, 7.548, 5.212], [10.034, 3.797, 9.558], [3.54, 8.05, 5.84], [9.413, 3.357, 6.766], [5.104, 5.589, 12.261], [1.455, 3.896, 12.01], [0.295, 0.471, 7.824], [10.438, 2.582, 10.581], [10.304, 8.426, 5.881], [4.699, 7.117, 12.003], [1.853, 0.997, 5.785], [0.821, 8.508, 11.21], [4.245, 6.331, 15.347], [1.492, 2.489, 11.189], [3.765, 4.809, 12.79], [0.518, 0.314, 13.118], [9.912, 2.078, 5.899], [6.963, 6.157, 5.842], [7.087, 2.931, 10.001], [0.868, 4.604, 9.092], [3.625, 4.202, 5.944], [1.872, 6.428, 7.343], [2.238, 8.071, 11.778], [7.658, 8.53, 9.175], [3.934, 8.881, 10.14], [6.154, 4.132, 9.566], [9.72, 1.206, 13.478], [3.558, 1.579, 7.713], [3.666, 2.724, 5.254], [1.828, 3.709, 14.506], [4.952, 9.776, 9.307], [4.244, 9.602, 12.695], [4.324, 0.111, 5.639], [2.386, 6.914, 5.859], [5.187, 4.408, 6.311], [7.48, 7.823, 7.745], [9.058, 6.41, 10.926], [4.714, 9.126, 6.184], [2.556, 3.998, 7.167], [10.485, 7.153, 10.918], [7.882, 5.11, 13.408], [2.204, 4.688, 13.267], [4.267, 1.643, 17.796], [6.7, 4.818, 6.688], [1.29, 4.928, 7.579], [6.293, 5.444, 13.378], [8.825, 9.673, 9.144], [6.434, 5.7, 23.758], [1.184, 8.454, 21.998], [2.85, 3.232, 18.536], [1.176, 5.726, 21.806], [8.213, 7.32, 18.095], [8.219, 9.869, 18.088], [9.972, 7.063, 19.861], [4.688, 8.456, 21.986], [4.687, 0.481, 21.801], [6.435, 0.45, 23.754], [5.894, 8.014, 16.45], [2.932, 5.701, 23.752], [9.937, 9.574, 22.295], [8.183, 1.737, 23.391], [2.828, 4.563, 20.154], [8.183, 6.986, 23.388], [1.139, 0.644, 19.689], [1.208, 4.537, 18.116], [1.04, 2.0, 18.03], [4.684, 1.739, 23.384], [4.683, 3.204, 21.995], [4.666, 0.568, 19.664], [8.312, 4.587, 18.219], [9.934, 8.139, 23.823], [2.951, 7.097, 19.948], [8.228, 0.673, 19.656], [6.432, 8.141, 23.81], [4.653, 5.844, 19.716], [4.684, 6.991, 23.379], [0.054, 9.372, 12.397], [6.432, 2.891, 23.819], [6.558, 4.614, 20.165], [1.18, 3.202, 21.995], [9.931, 5.697, 23.758], [8.19, 8.451, 21.997], [9.946, 8.41, 18.201], [9.929, 4.321, 22.288], [9.931, 2.889, 23.816], [4.728, 4.209, 18.569], [9.986, 4.572, 20.165], [8.193, 6.006, 19.673], [2.931, 4.322, 22.288], [1.236, 7.227, 18.018], [2.938, 8.14, 23.809], [2.83, 8.513, 18.457], [9.938, 0.448, 23.767], [9.971, 3.271, 18.619], [3.384, 8.501, 16.308], [2.932, 2.89, 23.815], [2.937, 9.573, 22.284], [8.19, 0.475, 21.81], [4.685, 5.726, 21.802], [6.291, 7.086, 19.658], [1.182, 1.737, 23.387], [2.939, 0.449, 23.752], [2.926, 1.785, 19.921], [1.204, 9.822, 18.098], [6.529, 9.834, 20.124], [6.666, 3.375, 18.428], [6.434, 4.322, 22.289], [8.181, 3.197, 21.995], [1.181, 6.988, 23.387], [8.385, 2.085, 18.087], [6.354, 1.795, 19.639], [8.182, 5.725, 21.806], [1.193, 5.966, 19.678], [9.959, 1.863, 20.058], [2.851, 9.804, 20.125], [1.18, 0.479, 21.806], [9.935, 9.818, 20.043], [6.441, 9.574, 22.284], [6.62, 8.608, 18.337], [4.461, 1.485, 15.238], [10.061, 7.226, 14.325], [3.438, 3.451, 16.515], [4.706, 9.504, 18.395], [8.178, 1.929, 11.519], [0.147, 0.194, 16.21], [1.483, 1.146, 12.077], [8.215, 3.653, 12.818], [4.175, 6.824, 17.817], [1.355, 10.468, 14.439], [10.136, 3.431, 13.989], [8.614, 6.316, 12.474], [2.248, 5.38, 16.002], [8.824, 5.28, 14.719], [3.561, 10.116, 14.593], [4.564, 2.388, 16.404], [5.97, 2.998, 16.55], [4.496, 7.391, 16.358], [10.02, 8.572, 16.218]]}, "structure_after_r2SCAN": {"cell_angstrom": [10.5, 10.5, 29.0], "elements": "O O Si O O O O Si O O O Si O O O Si O Si Si O O O O O O O Si O Si Si O O O Si O O Si O Si O Si O O O O Si O O Si O Si O O O O Si O O Si O O Si Si O O Si Si O Si Si O O O O Hf O O O O O O O O O Hf Hf O Hf Hf O O Hf O Hf O O O Hf O Hf Hf O O O O O O Hf Hf O O O Hf Hf O O Hf O Hf O O Hf O O O Hf O O O O Hf Hf O Hf O O O Hf O O O O Hf Hf O Ca O O Ca Ca O O O O Ca O Ca O Ca P O P O", "tags": "1000100110000110010010110010011010101111100110011111001110000100111100112212111222122212111221121121212122212211121212112222122111122211211121211111111111111111111", "positions_angstrom": [[6.463, 9.336, 9.786], [10.329, 9.98, 5.403], [3.38, 1.358, 6.106], [6.757, 5.049, 8.3], [0.821, 9.408, 9.867], [6.169, 8.656, 5.602], [4.841, 9.188, 7.785], [3.888, 8.424, 11.738], [1.678, 5.859, 13.914], [3.032, 5.545, 5.177], [8.821, 7.913, 5.479], [7.364, 7.682, 6.146], [7.902, 3.769, 6.331], [8.092, 7.337, 10.19], [2.698, 2.355, 10.125], [0.332, 0.782, 6.221], [10.494, 8.426, 7.511], [3.991, 2.152, 9.14], [10.331, 9.633, 8.6], [9.469, 2.91, 8.327], [9.188, 4.929, 10.249], [4.723, 3.605, 8.927], [5.736, 5.073, 10.814], [4.839, 0.838, 9.654], [10.488, 4.592, 6.623], [1.016, 7.548, 5.212], [10.071, 3.767, 9.561], [3.54, 8.05, 5.84], [9.413, 3.357, 6.766], [5.173, 5.527, 12.261], [1.527, 3.786, 12.1], [0.295, 0.471, 7.824], [10.487, 2.554, 10.59], [10.304, 8.426, 5.881], [4.636, 7.024, 12.059], [1.853, 0.997, 5.785], [0.852, 8.532, 11.233], [4.742, 5.968, 15.41], [1.527, 2.415, 11.217], [3.914, 4.633, 12.825], [0.59, 0.253, 13.185], [9.912, 2.078, 5.899], [6.963, 6.157, 5.842], [7.094, 2.94, 10.034], [0.904, 4.571, 9.094], [3.625, 4.202, 5.944], [1.872, 6.428, 7.343], [2.268, 8.172, 11.867], [7.686, 8.51, 9.18], [3.968, 8.843, 10.166], [6.163, 4.128, 9.554], [9.836, 1.167, 13.599], [3.558, 1.579, 7.713], [3.666, 2.724, 5.254], [2.049, 3.495, 14.578], [4.971, 9.744, 9.31], [4.409, 9.525, 12.73], [4.324, 0.111, 5.639], [2.386, 6.914, 5.859], [5.187, 4.408, 6.311], [7.48, 7.823, 7.745], [9.157, 6.4, 10.925], [4.714, 9.126, 6.184], [2.556, 3.998, 7.167], [10.596, 7.13, 10.933], [8.014, 5.078, 13.392], [2.366, 4.502, 13.335], [4.848, 1.198, 17.85], [6.7, 4.818, 6.688], [1.29, 4.928, 7.579], [6.426, 5.409, 13.307], [8.823, 9.682, 9.137], [7.068, 5.239, 23.82], [1.818, 7.993, 22.06], [3.466, 2.79, 18.576], [1.81, 5.266, 21.868], [8.837, 6.888, 18.185], [8.834, 9.451, 18.138], [10.595, 6.6, 19.931], [5.322, 7.995, 22.048], [5.32, 0.02, 21.863], [7.068, -0.011, 23.816], [6.492, 7.571, 16.511], [3.566, 5.241, 23.814], [10.571, 9.113, 22.357], [8.816, 1.276, 23.453], [3.461, 4.111, 20.203], [8.817, 6.525, 23.45], [1.772, 0.204, 19.754], [1.817, 4.112, 18.181], [1.667, 1.575, 18.135], [5.318, 1.278, 23.446], [5.317, 2.744, 22.057], [5.287, 0.134, 19.728], [8.931, 4.14, 18.261], [10.568, 7.678, 23.885], [3.572, 6.66, 20.01], [8.848, 0.224, 19.717], [7.066, 7.68, 23.872], [5.262, 5.406, 19.763], [5.318, 6.53, 23.441], [0.057, 9.36, 12.423], [7.066, 2.43, 23.881], [7.187, 4.142, 20.208], [1.814, 2.741, 22.057], [10.565, 5.236, 23.82], [8.824, 7.99, 22.06], [10.583, 7.974, 18.28], [10.563, 3.86, 22.35], [10.564, 2.428, 23.878], [5.353, 3.789, 18.586], [10.605, 4.123, 20.24], [8.807, 5.55, 19.731], [3.564, 3.861, 22.35], [1.852, 6.8, 18.08], [3.571, 7.68, 23.871], [3.438, 8.1, 18.513], [10.571, -0.012, 23.829], [10.599, 2.827, 18.71], [3.994, 8.159, 16.388], [3.565, 2.429, 23.877], [3.571, 9.112, 22.346], [8.823, 0.014, 21.872], [5.319, 5.265, 21.864], [6.901, 6.629, 19.7], [1.816, 1.276, 23.449], [3.572, -0.012, 23.814], [3.565, 1.352, 19.983], [1.806, 9.412, 18.152], [7.18, 9.382, 20.186], [7.28, 2.928, 18.439], [7.068, 3.861, 22.351], [8.814, 2.737, 22.057], [1.815, 6.527, 23.449], [9.04, 1.631, 18.114], [6.982, 1.348, 19.648], [8.815, 5.264, 21.868], [1.82, 5.528, 19.745], [10.57, 1.415, 20.138], [3.466, 9.364, 20.188], [1.813, 0.018, 21.868], [10.558, 9.366, 20.11], [7.074, 9.113, 22.346], [7.244, 8.164, 18.387], [5.002, 0.971, 15.3], [10.309, 7.05, 14.364], [4.004, 2.983, 16.525], [5.334, 9.066, 18.492], [8.15, 1.889, 11.558], [0.34, -0.088, 16.354], [1.53, 1.068, 12.104], [8.371, 3.62, 12.817], [4.755, 6.421, 17.869], [1.454, 10.325, 14.481], [10.232, 3.355, 14.078], [8.757, 6.283, 12.483], [2.741, 5.02, 16.072], [8.923, 5.234, 14.728], [3.667, 9.82, 14.652], [5.128, 1.909, 16.437], [6.548, 2.502, 16.57], [5.067, 7.009, 16.411], [10.548, 8.22, 16.32]]}, "run_times": ["melt and quench of 2 cells with the learned potential PET-MAD, 64 runs (163 atoms): 2,156 to 5,299 s each on 4 vCPUs (AMD EPYC, Intel Xeon).", "r²SCAN relaxation, 128 runs (163 atoms): 114 to 1,486 s each on 16 vCPUs (AMD EPYC, Intel Xeon).", "HSE06 single point, 4 runs (163 atoms): 415 to 686 s each on 16 vCPUs (AMD EPYC, Intel Xeon)."]}